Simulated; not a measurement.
{"material": "amorphous Hf₆₀La₃₅Al₅ oxide", "family": "amorphous high-κ oxides", "design": {"base": "Hf", "second": "Al", "second_percent": 5, "third": "La", "third_percent": 35, "fourth": null, "fourth_percent": 0, "nitrogen": 0}, "nominal_atomic_percent": {"Al": 1.79, "Hf": 21.43, "La": 12.5, "O": 64.29}, "method": "One cell of this glass, which learned potentials quenched from the melt and DFT then relaxed. One cell's values scatter about the glass's. Springs kept the hot anions from pairing. So fast a quench leaves more disorder than a real glass has, and the composition may really crystallise or unmix. VASP then calculated the cells in r²SCAN+rVV10 at one k-point, without spin. A cell counts as relaxed if no force is over 0.15 eV/Å. A learned potential proposes how the ions follow a strain or a field, and directions in which it slides are pinned. That can leave one cell's modulus a fifth too high. The moduli are Voigt's averages, an upper bound. Neighbours are counted within 1.32 times the cation's usual distance to its three nearest anions, and their means are over the cations. The mean bond length averages each kind of bond's median. The formation energy is from the elements' crystals and molecules, whose runs had their own cutoff and k-meshes, with no correction. The electrons' responses are plain r²SCAN's. The spectrum is of independent electrons on a finer mesh, with the empty bands raised by HSE06's shift. Tauc's line is fitted where α is 30,000 to 200,000 per cm, and no gap is given where it ends well below the cells' lowest transitions. The index is at 633 nm, from ε∞ in a finite field, with that spectrum's dispersion.", "check_against_measurements": {"summary": "Against measurements on dense films and bulk glasses of oxides and oxynitrides, this method's mean error, and its root-mean-square error in a change, were: density 1% low and 5% (45 cases); Young's modulus 18% low and 21% (29 cases); index 1% high and 3% (34 cases); dielectric constant κ 3% low and 37% (76 cases); Tauc gap 13% low and 23% (31 cases, and 1 with no value). Over amorphous materials of all sorts, they were 1% high and 2% for 50 bond lengths, and 1% high and 13% for 53 coordination numbers. No formation energy or thermal conductivity was compared.", "properties": {"density": {"bar": "met", "least_change_taken_as_resolved": "12%"}, "Young's modulus": {"bar": "missed, with an error in a change of 21% (23% among films), against a bar of 11% and 64% for predicting no change", "least_change_taken_as_resolved": "26%"}, "refractive index": {"bar": "missed, with an error in a change of 4.1% among films, against a bar of 3.5% and 19% for predicting no change", "least_change_taken_as_resolved": "7%"}, "dielectric constant κ": {"bar": "missed, with an error in a change of 37% (45% among films), against a bar of 15% and 90% for predicting no change", "least_change_taken_as_resolved": "57%"}, "Tauc gap": {"bar": "missed, with an error in a change of 23%, against a bar of 9% and 39% for predicting no change", "least_change_taken_as_resolved": "26%"}, "mean bond length": {"bar": "missed, with an error in a change of 2.7% among films, against a bar of 2% and 22% for predicting no change", "least_change_taken_as_resolved": "4%"}, "mean coordination number": {"bar": "missed, with an error in a change of 13% (15% among films), against a bar of 10% and 69% for predicting no change", "least_change_taken_as_resolved": "17%"}}}, "known_limit": "In the comparison with measurements, five of nine films with much La or Zr had a calculated κ of 1.6 to 1.8 times the measured one, though two of LaLuO₃ had a third too little. So a rise in κ that comes from adding either may not be real.", "atoms_in_the_cell": {"Al": 2, "Hf": 21, "La": 12, "O": 63}, "density_g_per_cm3": 7.49, "youngs_modulus_gpa": 100.307, "mean_coordination": 6.171, "mean_bond_length_angstrom": 2.228, "formation_energy_ev_per_atom": -3.715, "static_dielectric_constant": 19.204, "refractive_index": 1.993, "tauc_gap_ev": 5.544, "bulk_modulus_gpa": 88.404, "shear_modulus_gpa": 38.259, "electronic_dielectric_constant": 3.863, "hse06_gap_between_levels_at_gamma_ev": 5.274, "failures": [], "structure_from_the_learned_potential": {"cubic_cell_side_angstrom": 11.309, "positions_angstrom": {"Al": [[7.273, 7.61, 4.908], [9.218, 2.23, 3.109]], "Hf": [[4.348, 8.885, 3.769], [1.893, 7.358, 5.579], [7.006, 7.702, 9.846], [9.212, 10.725, 9.935], [2.765, 3.664, 3.662], [6.456, 5.129, 7.805], [5.673, 2.664, 2.39], [1.088, 2.114, 9.256], [10.741, 1.114, 0.74], [0.738, 10.761, 7.138], [0.11, 4.36, 0.925], [1.366, 9.94, 2.573], [9.571, 4.638, 9.091], [0.077, 1.384, 4.717], [3.571, 0.658, 3.944], [6.328, 10.645, 9.028], [9.433, 9.87, 4.241], [5.944, 7.024, 1.769], [4.99, 5.78, 4.875], [6.126, 10.967, 5.508], [1.23, 6.614, 9.293]], "La": [[3.626, 0.66, 0.249], [0.806, 4.385, 6.509], [4.229, 2.349, 7.492], [4.073, 8.229, 7.916], [2.35, 6.689, 1.789], [1.001, 9.762, 10.364], [6.952, 2.342, 10.509], [8.523, 1.744, 6.795], [7.243, 10.823, 1.751], [9.824, 7.836, 7.51], [3.936, 4.538, 10.616], [9.948, 7.899, 1.283]], "O": [[2.166, 3.42, 8.078], [5.098, 4.456, 6.456], [5.42, 8.973, 9.727], [10.413, 2.882, 1.969], [2.704, 5.379, 4.789], [2.496, 8.109, 9.635], [10.694, 3.109, 8.447], [10.978, 9.134, 3.189], [3.45, 10.371, 2.517], [2.03, 4.324, 1.917], [6.763, 6.468, 3.62], [1.544, 5.383, 10.807], [5.727, 9.987, 7.266], [2.238, 6.416, 7.492], [2.922, 2.335, 10.332], [8.087, 11.165, 5.165], [5.193, 0.831, 9.553], [0.482, 2.635, 11.152], [0.127, 6.606, 5.7], [6.235, 9.034, 4.654], [7.483, 7.211, 0.387], [8.186, 9.047, 8.852], [1.206, 0.044, 1.026], [3.372, 2.229, 5.159], [8.185, 6.286, 8.722], [4.469, 6.393, 0.591], [10.925, 5.767, 8.191], [7.978, 3.723, 8.134], [4.336, 6.91, 3.145], [4.082, 7.534, 5.597], [10.941, 0.625, 10.01], [5.755, 1.141, 0.92], [10.803, 10.769, 5.51], [10.61, 10.06, 8.291], [2.241, 8.388, 3.773], [1.305, 8.607, 1.059], [1.702, 9.06, 6.726], [5.551, 6.486, 8.967], [7.987, 0.624, 8.806], [5.48, 3.726, 9.032], [9.947, 0.553, 2.961], [9.789, 4.698, 11.005], [8.832, 8.28, 5.384], [11.259, 6.122, 1.836], [11.06, 7.817, 9.849], [5.579, 8.914, 2.028], [8.417, 9.094, 2.689], [8.795, 1.067, 0.16], [0.957, 3.162, 4.394], [0.549, 1.474, 6.646], [1.911, 0.245, 8.649], [4.062, 10.455, 5.173], [10.154, 10.023, 0.274], [1.53, 0.299, 3.855], [7.368, 10.254, 10.848], [7.596, 2.459, 2.669], [5.699, 3.734, 0.689], [6.254, 1.362, 6.619], [3.598, 2.054, 2.387], [9.621, 2.472, 4.814], [6.64, 6.494, 6.17], [4.849, 4.164, 3.561], [5.638, 0.733, 3.715]]}}, "structure_relaxed_by_dft": {"cubic_cell_side_angstrom": 11.282, "positions_angstrom": {"Al": [[7.262, 7.589, 4.892], [9.204, 2.244, 3.107]], "Hf": [[4.341, 8.862, 3.761], [1.879, 7.32, 5.556], [6.972, 7.661, 9.814], [9.194, 10.699, 9.917], [2.764, 3.657, 3.66], [6.431, 5.108, 7.771], [5.659, 2.651, 2.399], [1.071, 2.105, 9.23], [10.716, 1.112, 0.752], [0.737, 10.735, 7.119], [0.123, 4.345, 0.923], [1.367, 9.903, 2.569], [9.529, 4.629, 9.067], [0.071, 1.37, 4.694], [3.547, 0.654, 3.933], [6.329, 10.613, 8.988], [9.407, 9.829, 4.245], [5.951, 7.014, 1.77], [4.986, 5.764, 4.864], [6.115, 10.949, 5.485], [1.219, 6.588, 9.263]], "La": [[3.608, 0.666, 0.248], [0.764, 4.342, 6.489], [4.208, 2.327, 7.509], [4.059, 8.216, 7.876], [2.357, 6.67, 1.776], [1.002, 9.74, 10.333], [6.922, 2.322, 10.482], [8.533, 1.739, 6.784], [7.248, 10.825, 1.765], [9.806, 7.815, 7.495], [3.941, 4.549, 10.583], [9.931, 7.879, 1.277]], "O": [[2.143, 3.422, 8.048], [5.06, 4.441, 6.442], [5.412, 8.955, 9.7], [10.405, 2.887, 1.978], [2.681, 5.385, 4.758], [2.482, 8.084, 9.606], [10.651, 3.1, 8.411], [10.955, 9.103, 3.203], [3.441, 10.348, 2.508], [2.035, 4.312, 1.91], [6.771, 6.439, 3.611], [1.551, 5.357, 10.771], [5.727, 9.937, 7.231], [2.221, 6.398, 7.462], [2.916, 2.342, 10.285], [8.067, 11.163, 5.102], [5.181, 0.831, 9.513], [0.486, 2.631, 11.123], [0.089, 6.619, 5.707], [6.228, 9.007, 4.643], [7.479, 7.197, 0.382], [8.146, 9.027, 8.845], [1.216, 0.048, 1.026], [3.351, 2.213, 5.165], [8.153, 6.261, 8.709], [4.48, 6.403, 0.575], [10.888, 5.75, 8.173], [7.962, 3.714, 8.071], [4.348, 6.884, 3.135], [4.068, 7.518, 5.573], [10.914, 0.635, 9.979], [5.732, 1.138, 0.93], [10.742, 10.751, 5.528], [10.599, 10.024, 8.296], [2.238, 8.357, 3.746], [1.285, 8.578, 1.052], [1.704, 9.048, 6.688], [5.51, 6.46, 8.933], [7.99, 0.623, 8.779], [5.483, 3.716, 9.014], [9.943, 0.567, 2.954], [9.77, 4.681, 10.979], [8.808, 8.256, 5.392], [11.24, 6.109, 1.83], [11.017, 7.789, 9.832], [5.571, 8.903, 2.031], [8.387, 9.054, 2.697], [8.78, 1.091, 0.163], [0.959, 3.14, 4.372], [0.534, 1.478, 6.632], [1.911, 0.243, 8.635], [4.061, 10.435, 5.166], [10.131, 10.037, 0.303], [1.518, 0.263, 3.869], [7.343, 10.273, 10.825], [7.585, 2.432, 2.648], [5.684, 3.723, 0.697], [6.24, 1.339, 6.626], [3.577, 2.056, 2.392], [9.606, 2.495, 4.809], [6.624, 6.474, 6.152], [4.85, 4.144, 3.572], [5.619, 0.741, 3.699]]}}, "run_times": ["melt and quench on the learned potential PET-MAD-S 1.6 (with VASP's single points, to correct its pressure), 6 runs (98 to 101 atoms): 7,305 to 8,779 s each on 4 vCPUs (AMD EPYC).", "r²SCAN+rVV10 relaxation in VASP, 6 runs (98 to 101 atoms): 699 to 2,886 s each on 16 vCPUs (AMD EPYC, Intel Xeon).", "r²SCAN response to a field in VASP, 4 runs (98 to 101 atoms): 1,224 to 3,667 s each on 16 vCPUs (AMD EPYC, Intel Xeon).", "r²SCAN+rVV10 force constants in VASP, 4 runs (98 to 101 atoms): 1,050 to 1,510 s each on 16 vCPUs (AMD EPYC, Intel Xeon).", "r²SCAN+rVV10 elastic constants in VASP, 6 runs (98 to 101 atoms): 1,570 to 4,211 s each on 16 vCPUs (AMD EPYC, Intel Xeon).", "HSE06 levels in VASP, 4 runs (98 to 101 atoms): 353 to 701 s each on 16 vCPUs (AMD EPYC, Intel Xeon).", "r²SCAN optical spectrum in VASP, 4 runs (98 to 101 atoms): 927 to 1,440 s each on 16 vCPUs (AMD EPYC, Intel Xeon)."]}